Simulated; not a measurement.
{"what": "The passage of one Pt atom through graphene with a single C vacancy, at 2% biaxial tension.", "series": ["Metals through graphene with a single C vacancy, at 2% biaxial tension (the metal changes)", "Pt through graphene with a single C vacancy, under biaxial tension (the strain changes)"], "method": "Plane-wave PAW DFT in our DFT code, with a smooth cutoff about 570 eV, Gaussian smearing of 0.05 eV, a dipole correction and a search for lower electronic states at each minimum and top. Structures, and every value that names no other method, are from r²SCAN+rVV10 on a shifted 2×2 k-mesh, at its own lattice constant. The values of HSE06+rVV10, rev-vdW-DF2, RPBE are single points at those structures, and not their own minima or saddles. HSE06's rVV10 has our DFT code's own fitted damping. RPBE has no dispersion. Each value under energies includes the change that r²SCAN+rVV10 gave on a shifted 4×4 k-mesh. The periodic cell is neutral, with one guest, and the sheet free-standing, with no substrate, metal film or field. Energies are static, with no zero-point or thermal terms, and with collinear spin and no spin–orbit coupling.", "search": "The learned potential PET-MAD-S 1.6 proposed the structures: it dropped the atom on up to ten spots of each face (or of one, where they're alike) and put it at 16 random places in the sheet, all within 2.3 Å of the defect's middle, and relaxed 11 ways through, of which 1 had its minima relaxed in DFT. The minima and tops given here were then relaxed in r²SCAN+rVV10, with every atom free and the cell fixed, the tops by a climbing elastic band. The atom was also dropped into the widest channel in r²SCAN+rVV10 itself. The path is the lowest over all those hops, which may be joined through copies by symmetry. Hops that looked far lower than the highest weren't climbed. No path was tried on which the atom stays behind in place of one of the sheet's, so a lower route may exist.", "lab_check": "The barriers are unchecked, as we found no measured one for a metal's passage through a known opening. Against related measurements, mostly on supported sheets or bulk crystals, r²SCAN+rVV10 missed two of our marks. Taking a top under the free atom's energy plus 0.3 eV as passable, it gave 4 of 5 reported outcomes (3 of them inferred with DFT's help), but not the only one that was blocked, Au at bilayer silica. For K on graphene it gave a binding 46% (0.46 eV) stronger, and a height just over 7% lower, than those on graphite, against marks of 25% and 7%. It met our marks on 6 bond lengths in graphene's holes (1.2% off on average; 4 are EXAFS fits of N-doped carbon powders) and on adatoms' sites and magnetism (5 of 6 right, but not Co's site).", "known_errors": "The search can miss a lower path or minimum. A second one, with other random starts and twice the effort, moved 5 of 58 random cases' barriers by over 0.1 eV: one down by 0.4 eV (53%), and four up by 8 to 14%. Another learned potential led DFT to a barrier over 0.1 eV lower in 2 of 27 (by 4 to 5%), and to such a deeper minimum in 1 of 28 (by 7% of its binding). Cells about twice as large moved 10 barriers by 0.05 eV on average (1.5% of their mean, but 45% of the smallest), and their binding energies by up to 7%, though the cases that depend most on the k-mesh weren't among them. In 4 cases VASP, on the same structures, differed by up to 0.02 eV in the barrier (at most 8%) and up to 0.13 eV in the binding energy (29% of that one).", "definitions": "A minimum counts if the guest has pulled none of the sheet's atoms from its place and lies within 3.1 Å of the defect's axis, or else only where no other was found. A landing is the lowest such one that an atom dropped from that side relaxed into, which can lie within the sheet, or at which the proposed paths stopped at over 0.5 Å from the middle on that side, if the way from there has the same top. A barrier is the path's top over that landing, so it leaves out the energy to get away again afterwards. The binding energy is the free atom's and the empty sheet's, less that of the deepest minimum that counts, which needn't lie on the path. A height is over the sheet's middle plane, as that lies about the atom. The solid metal is fcc Pt.", "empty_sheet": {"cell": "C71", "unstrained_lattice_constant_A": 2.455, "faces_are_alike": true, "widest_straight_channel_radius_to_the_nuclei_A": 1.55, "buckling_A": 0.01, "cell_moment_muB": {"r²SCAN+rVV10": 2.0, "HSE06+rVV10": 2.0, "rev-vdW-DF2": 2.0, "RPBE": 2.0}, "work_function_of_the_upper_face_eV": 4.54, "about": "This is the lowest form that was found from starts near the plain cut. One whose atoms have hopped to other sites could be lower.", "largest_move_as_the_opening_relaxed_A": 0.15}, "free_atom_moment_muB": {"r²SCAN+rVV10": 2.0, "HSE06+rVV10": 2.0, "rev-vdW-DF2": 2.0, "RPBE": 2.0}, "outcome": "In r²SCAN+rVV10 the opening holds the atom 6.1 eV more tightly than the perfect sheet does, so getting away costs more than passing.", "energies": {"barrier_from_above_eV": {"r²SCAN+rVV10": 2.27, "HSE06+rVV10": 2.34, "rev-vdW-DF2": 2.47, "RPBE": 2.71}, "binding_energy_eV": {"r²SCAN+rVV10": 8.02, "HSE06+rVV10": 7.99, "rev-vdW-DF2": 8.02, "RPBE": 6.99}, "top_over_the_free_atom_eV": {"r²SCAN+rVV10": -5.75, "HSE06+rVV10": -5.65, "rev-vdW-DF2": -5.55, "RPBE": -4.28}, "deepest_minimum_over_the_solid_metal_eV": {"r²SCAN+rVV10": -1.91}, "top_over_the_solid_metal_eV": {"r²SCAN+rVV10": 0.36}, "deepest_minimum_over_an_adatom_on_the_perfect_sheet_eV": {"r²SCAN+rVV10": -6.13, "HSE06+rVV10": -6.24, "rev-vdW-DF2": -6.05, "RPBE": -5.81}, "top_over_an_adatom_on_the_perfect_sheet_eV": {"r²SCAN+rVV10": -3.86, "HSE06+rVV10": -3.9, "rev-vdW-DF2": -3.58, "RPBE": -3.1}}, "agreement": {"barrier_from_above": "The 4 functionals span 0.44 eV (19% of r²SCAN+rVV10's value), and agree on the sign.", "binding_energy": "The 4 functionals span 1.03 eV (13% of r²SCAN+rVV10's value), and agree on the sign.", "top_over_the_free_atom": "The 4 functionals span 1.47 eV (26% of r²SCAN+rVV10's value), and agree on the sign."}, "rates": {"about": "log₁₀ of the passages a second of an atom at the upper landing, by Arrhenius's law with an assumed, and not calculated, attempt frequency of 10¹³ per second. It leaves out getting away on the far side, and the atom's leaving by easier ways.", "at_100_C": {"r²SCAN+rVV10": -17.7, "HSE06+rVV10": -18.6, "rev-vdW-DF2": -20.4, "RPBE": -23.6, "spread_in_decades": 5.9}, "at_400_C": {"r²SCAN+rVV10": -4.0, "HSE06+rVV10": -4.5, "rev-vdW-DF2": -5.5, "RPBE": -7.3, "spread_in_decades": 3.3}}, "landing_from_above": {"height_A": 1.13, "nearest_neighbours_A": {"C": [1.91, 1.91, 1.91]}, "guest_hirshfeld_moment_muB": 0.0, "guest_bader_charge_e": 0.33, "largest_move_of_a_sheet_atom_A": 0.34, "cell_moment_muB": {"r²SCAN+rVV10": 0.0, "HSE06+rVV10": 0.0, "rev-vdW-DF2": 0.0, "RPBE": 0.0}, "work_function_of_the_upper_face_eV": 4.17}, "top_of_the_path": {"height_A": -0.0, "nearest_neighbours_A": {"C": [1.8, 1.8, 1.8]}, "guest_hirshfeld_moment_muB": 0.0, "guest_bader_charge_e": 0.31, "largest_move_of_a_sheet_atom_A": 0.29, "cell_moment_muB": {"r²SCAN+rVV10": 0.0, "HSE06+rVV10": 0.0, "rev-vdW-DF2": 0.0, "RPBE": 0.0}, "work_function_of_the_upper_face_eV": 4.31, "energy_of_bending_the_sheet_alone_eV": 1.44}, "path": {"about": "From above to below, in r²SCAN+rVV10, without the finer mesh. Energies count from the landing from above, and the images' include the smearing's entropy.", "steps": [{"minimum_eV": 0.0, "height_A": 1.13, "nearest_neighbours_A": {"C": [1.91, 1.91, 1.91]}}, {"hop": "climbed", "top_eV": 2.27, "images_height_A": [1.13, 0.9, -0.0, -0.9, -1.13], "images_eV": [0.0, 0.31, 2.27, 0.31, 0.0], "images_cell_moment_muB": [0, 0, 0, 0, 0]}, {"minimum_eV": 0.0, "height_A": -1.13, "nearest_neighbours_A": {"C": [1.91, 1.91, 1.91]}}], "crosses_this_far_from_the_axis_A": 0.0}, "structures": {"about": "Cartesian positions in Å, from r²SCAN+rVV10, of the guest and of 24 of the sheet's atoms about its way.", "cell": [[15.023, 0.0, 0.0], [-7.512, 13.01, 0.0], [0.0, 0.0, 14.0]], "empty": ["C 1.31 -0.76 0.00", "C -1.23 2.18 0.00", "C 0.05 1.59 0.00", "C -1.24 3.63 0.00", "C 1.23 -2.16 0.00", "C 2.50 -2.89 0.00", "C 2.49 0.01 0.00", "C 3.75 -0.72 0.00", "C 1.28 2.21 0.00", "C 2.52 1.47 0.00", "C 0.01 4.36 0.00", "C 1.27 3.66 0.00", "C 3.75 -2.16 0.00", "C 3.76 2.17 0.00", "C -3.77 -0.74 0.00", "C -3.77 -2.18 0.00", "C -2.53 -2.93 0.00", "C -2.50 -0.02 0.00", "C -1.35 -0.83 0.00", "C -3.74 2.16 0.00", "C -2.49 1.44 0.00", "C 0.00 -4.34 0.00", "C -1.28 -2.21 0.00", "C -0.01 -2.92 0.00"], "landing_from_above": ["Pt 0.00 0.00 1.29", "C 1.42 -0.82 0.31", "C -1.28 2.22 0.13", "C 0.00 1.64 0.31", "C -1.27 3.65 0.01", "C 1.28 -2.22 0.13", "C 2.53 -2.92 0.01", "C 2.56 -0.01 0.14", "C 3.80 -0.73 0.01", "C 1.28 2.22 0.13", "C 2.53 1.46 0.10", "C 0.00 4.36 -0.01", "C 1.27 3.65 0.01", "C 3.78 -2.18 -0.01", "C 3.76 2.17 0.02", "C -3.80 -0.73 0.01", "C -3.78 -2.18 -0.01", "C -2.53 -2.92 0.01", "C -2.56 -0.01 0.14", "C -1.42 -0.82 0.31", "C -3.76 2.17 0.02", "C -2.53 1.46 0.10", "C 0.00 -4.35 0.02", "C -1.28 -2.22 0.13", "C 0.00 -2.92 0.10"], "top_of_the_path": ["Pt 0.00 0.00 0.00", "C 1.56 -0.90 0.01", "C -1.31 2.28 0.00", "C 0.00 1.80 -0.01", "C -1.28 3.70 0.00", "C 1.32 -2.27 0.00", "C 2.57 -2.96 0.00", "C 2.63 -0.01 0.00", "C 3.85 -0.74 0.00", "C 1.31 2.28 0.00", "C 2.54 1.47 0.00", "C 0.00 4.39 0.00", "C 1.28 3.70 0.00", "C 3.80 -2.20 0.00", "C 3.78 2.18 0.00", "C -3.85 -0.74 0.00", "C -3.80 -2.20 0.00", "C -2.57 -2.96 0.00", "C -2.63 -0.01 0.00", "C -1.56 -0.90 0.00", "C -3.78 2.18 0.00", "C -2.54 1.47 0.00", "C 0.00 -4.36 0.00", "C -1.32 -2.27 0.00", "C 0.00 -2.93 0.00"]}, "run_times": ["relaxation with r²SCAN+rVV10 in our DFT code (2 atoms): 4 s on 8 vCPUs (AMD EPYC).", "starting structures, relaxed by the learned potential PET-MAD-S 1.6 (71 atoms): 61 s on 4 vCPUs (AMD EPYC).", "r²SCAN+rVV10 relaxations in our DFT code, with searches for lower electronic states, 17 runs (71 to 72 atoms): 140 to 906 s each on 16 vCPUs (AMD EPYC, Intel Xeon).", "a search for resting places and paths, by the learned potential PET-MAD-S 1.6 (72 atoms): 304 s on 8 vCPUs (AMD EPYC).", "r²SCAN+rVV10 climbing elastic band in our DFT code, with a search for lower electronic states at its top (72 atoms): 649 s on 16 vCPUs (AMD EPYC).", "single points in our DFT code, with searches for lower electronic states, by r²SCAN+rVV10, rev-vdW-DF2, RPBE, 4 runs (1 to 72 atoms): 229 to 2,998 s each on 16 vCPUs (AMD EPYC, Intel Xeon).", "HSE06+rVV10 single point in our DFT code, started from r²SCAN+rVV10's, with searches for lower electronic states, 2 runs (72 atoms): 45 to 56 s each on one H100.", "single points in our DFT code, with searches for lower electronic states, by r²SCAN+rVV10 (71 atoms): 421 s on 16 vCPUs (Intel Xeon).", "HSE06+rVV10 single point in our DFT code, started from r²SCAN+rVV10's, with searches for lower electronic states, 2 runs (1 to 71 atoms): 31 to 45 s each on one H200.", "r²SCAN+rVV10 relaxation of the solid metal in our DFT code (1 atoms): 10 s on 8 vCPUs (AMD EPYC)."]}